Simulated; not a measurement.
{"formula": "MgScGaO4", "space_group": "Imma", "property": "band gap under pressure", "method": {"name": "r²SCAN, from cells of slightly less and more volume with the shape and atoms relaxed, at 0 K", "program": "dft", "known_error": "In our tests of r²SCAN on nine mostly stiff crystals without moments, the gap's dE/d ln V was on average 1.0 eV from the measured one and its dE/dP 7 meV per GPa, though a soft crystal's error per GPa can be many times that."}, "notes": ["The remaining notes are on the crystal's structure and ground state.", "The gap in r²SCAN is typically 20 to 30% too narrow, by our tests."], "values": {"gap_slope_with_pressure_meV_per_GPa": 28.4, "gap_slope_with_log_volume_eV": -5.13, "least_direct_gap_slope_with_log_volume_eV": -5.13, "hydrostatic_bulk_modulus_GPa": 181}, "structure": {"cell": {"a": 5.943, "b": 6.068, "c": 8.454}, "sites": [["Mg", "4c", 0.25, 0.25, 0.25], ["Sc", "4a", 0, 0, 0], ["Ga", "4e", 0, 0.25, 0.6293], ["O", "8h", 0, 0.007, 0.2468], ["O", "8i", 0.2435, 0.25, 0.0031]], "relaxed_in": "r²SCAN", "starting_structure": "a calculated one from the Alexandria database"}, "ground_state": {"method": "r²SCAN", "program": "dft", "energy_above_hull_meV_per_atom": 36, "band_gap_eV": 3.63, "magnetic_order": "none"}, "notes_on_the_results": {"notes": ["With 2% less and more volume (steps of 0.02 in ln V), and the shape and atoms relaxed, the pressure changes by +3.76 and −3.46 GPa, which is a bulk modulus of 181 GPa. Each 1% of volume changes a by 0.35%, b by 0.31% and c by 0.34%.", "The r²SCAN gap changes by +101 meV when squeezed and by −104 meV when stretched, so dE/d ln V is −5.13 eV and dE/dP is 28.4 meV per GPa.", "The gap stays direct, so the least direct gap has nearly the same slope."]}, "run_times": {"this_property": ["r²SCAN relaxation in a fixed cell, 6 runs (14 atoms, 288 k-points): from 8 s (2 steps) to 13 s (4 steps) on 16 vCPUs (AMD EPYC), summing to 64 s.", "r²SCAN single point with band energies, 3 runs (14 atoms, 4×4×4 k-mesh, bands at 55 k-points): 10 to 12 s each on 4 vCPUs (AMD EPYC), summing to 33 s.", "Together these used 19 vCPU-minutes."]}}